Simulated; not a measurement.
{"property": "core-level binding energies and their shifts (XPS)", "surface": "α-cristobalite SiO₂(101) with 4.9 Si–CH₃ per nm²", "species": "O2 (oxygen), after a reaction on the surface. It has become CH3O2 (with CH3 from the slab, bonded to the surface's Si). Within the slab 1 Si–C bond opened.", "structure_from": "r²SCAN+rVV10 in our DFT code relaxed it, after a search with a learned potential. That search was for the whole adsorbate and met this product on the way, so other products may lie lower, and the barrier to it wasn't calculated. In that functional it lies at -1.64 eV from the clean slab and the free adsorbate.", "series": ["Core levels of the products of the adsorption of light diatomic gases on α-cristobalite SiO₂(101) with 4.9 Si–CH₃ per nm², changing the molecule", "Core levels of the products of the adsorption of oxidants on α-cristobalite SiO₂(101) with 4.9 Si–CH₃ per nm², changing the oxidant", "Core levels of the products of the adsorption of O2 on α-cristobalite SiO₂(101), changing how the surface is ended"], "slab": "The slab was cut from the bulk crystal, with two sheets of tetrahedra. Its lowest layers are held at the bulk's places, and their cut bonds are capped with H. Its top was annealed with the learned potential PET-MAD-S 1.6, and r²SCAN+rVV10 then chose among several forms. Here its cell has 58 O, 32 Si, 32 H and 8 C in all, on 1.63 nm², which makes 0.61 of the added species per nm².", "definition": "A binding energy is the energy that takes one electron out of that atom's core shell, with the other electrons relaxed and the nuclei held, as in the main line of an X-ray photoelectron spectrum (XPS). It counts from the clean face's vacuum level, with the substrate's own lines held where they are on the clean face, as spectra are aligned in practice. A measured spectrum counts from the sample's Fermi level, and so lies several eV lower, so it's the distances between the lines here, the substrate's included, that compare with one. A shift is this line less the other, so that a positive one is a higher binding energy. Its initial-state part is the change in the depth of the shell's Kohn–Sham level without a hole, and its final-state part is the rest, which is negative where the hole is better screened. Satellites, multiplets and vibrations are left out.", "method": "Plane-wave PAW DFT in VASP 6.6.1, in r²SCAN, HSE06 and PBEsol, all on that one structure, with a cutoff of 450 eV, real-space projectors, Gaussian smearing of 0.05 eV, the Γ point, and the Coulomb kernel cut off across the vacuum. The PAW files are O, Si_GW, H and C. Each energy is the difference of two self-consistent total energies, with and without the hole (ΔSCF). The hole is spherical and has no spin, and the rest of the core is frozen. The runs have no spin. The electron leaves the slab. Our own classical correction turns the thin slab, with a hole in every cell, into a thick solid with one hole. It treats the hole as a charge in a layered dielectric (after Komsa and Pasquarello, Phys. Rev. Lett. 110, 095505, 2013), whose permittivity is the slab's own answer to a field in r²SCAN. With a hole the bands' fillings are held, with few or no empty bands, so VASP's warnings of too few bands and of their order are expected. The energy is minimised until a step gains under 3 meV, or for at most 16 steps (twice, if those still gain over 30), in PBEsol from the ground state's orbitals, and then in each other functional from the last one's. That aims at the state which grows out of the ground state, though where the hole pulls an empty level down, electrons can drift into it. Charges are Bader's, from critic2, and count the hole's own. They're only a rough guide to a shift, since a hole makes its atom's basin swell, and the border between two atoms of one element moves easily. So a species' gain of Bader electrons overstates what the hole draws from the slab, most of all where its atom is bonded to the surface. A bond here is a distance within about 0.4 Å of the sum of two covalent radii.", "scale": "The calculation gives only differences, so each functional is made to match one measured line of each element, which no shift depends on: O 1s at 539.9 eV in H2O gas (as given by Ozaki et al., 2016); Si 2p3/2 at 107.1 eV in SiH4 gas (our estimate from the 107.3 eV that Ozaki et al., 2016 give for Si 2p, which we take for the doublet's centre); C 1s at 290.84 eV in CH4 gas (as given by Wang and Chong, 2025).", "known_errors": "Our lab check was on OH, water and small molecules on oxides, half of them on TiO₂. r²SCAN missed 14 measured shifts between two lines of one element in one sample by 0.30 eV on average, or 11% of their mean size (HSE06 by 0.31 eV and PBEsol by 0.29 eV), and by 1.1 at most, and had the right sign in 14 of the 14 of 0.2 eV or more. It missed 4 distances between lines of unlike elements by 0.34 eV on average, or 0.16% (HSE06 by 0.26 eV and PBEsol by 0.53 eV), and by 0.5 at most. That met our own marks. It had no case like this one, with such a species on this sort of substrate, so these values' errors may be larger. On the molecules by which we chose the PAW files, r²SCAN's shifts differed on average from those of all-electron PySCF, whose whole core relaxes, by 0.03 eV for O (2%; 8 molecules; 0.05 eV in the final-state part alone), 0.18 eV for Si (7%; 6 molecules; 0.11 eV in the final-state part alone) and 0.05 eV for C (1%; 10 molecules; 0.03 eV in the final-state part alone). In tests on a few insulators and semiconductors, a line moved by 0.03 eV on average and 0.16 at most with the holes twice as far apart, at the same coverage (21 holes, in PBEsol); by 0.03 eV on average and 0.10 at most with a thicker slab (9 holes, in PBEsol); by 0.01 eV on average and 0.08 at most with a finer k-mesh (15 holes, in PBEsol); by 0.03 eV on average and 0.13 at most with a cutoff of 600 eV and exact projectors (9 holes, in r²SCAN). Between our thin slabs of one compound, the distance of the substrate's own lines from each other varies by up to about 0.4 eV (0.7 in SrTiO₃). No shift of a surface species from a free molecule was checked against measurements, and such a one also has the error of the face's vacuum level. The lines are for this coverage, and include the field of the species in the other cells. In three PBEsol tests outside metals, a quarter of the coverage moved a line by 0.14 to 0.37 eV, or 14 to 27% of the species' change to the vacuum level. A line also depends on its structure: bonds 0.02 Å shorter moved one molecule's Hf 4f by 0.22 eV.", "substrate": {"about": "Its own lines are of a hole on one atom near the clean slab's middle, which is only 4 Å under its outermost atoms, moved by their initial-state shifts to the mean of that element's atoms there.", "binding_energy_eV": {"Si 2p3/2": {"r²SCAN": 107.46, "HSE06": 107.46, "PBEsol": 107.22}, "O 1s": {"r²SCAN": 536.82, "HSE06": 536.75, "PBEsol": 536.8}}, "electronic_permittivity_in_the_slab's_middle_in_r²SCAN": 2.2, "change_of_the_vacuum_level_from_the_clean_face's_in_r²SCAN_eV": 0.01}, "lines": [{"line": "O 1s", "atom": "O1", "which_is": "O in O2, bonded to O, and to Si of the surface", "atoms_like_it_with_itself": 1, "bond_lengths_ang": {"O": [1.47], "surface Si": [1.66]}, "height_over_the_clean_face's_outermost_heavy_atom_ang": -0.8, "binding_energy_eV": {"r²SCAN": 537.96, "HSE06": 538.01, "PBEsol": 537.98}, "shifts": [{"from": "the substrate's own line", "eV": {"r²SCAN": 1.14, "HSE06": 1.26, "PBEsol": 1.18}, "initial-state_part_in_r²SCAN_eV": 1.41, "final-state_part_in_r²SCAN_eV": -0.27}, {"from": "free H2O's O bonded to 2 H", "eV": {"r²SCAN": -1.94, "HSE06": -1.89, "PBEsol": -1.92}, "initial-state_part_in_r²SCAN_eV": 0.97, "final-state_part_in_r²SCAN_eV": -2.91}], "in_r²SCAN": {"bader_charge_without_and_with_the_hole_e": [-0.84, -0.47], "species'_gain_of_bader_electrons_with_the_hole": 0.37, "correction_for_the_hole's_images_already_included_eV": 2.02}}, {"line": "O 1s", "atom": "O2", "which_is": "O in O2, bonded to O, and to C of the surface", "atoms_like_it_with_itself": 1, "bond_lengths_ang": {"O": [1.47], "surface C": [1.41]}, "height_over_the_clean_face's_outermost_heavy_atom_ang": 0.1, "doubt": "Its energy was slow to settle, probably as electrons drifted into a level that the hole pulls down. So every functional's value may include some or all of that transfer, and a measured line may be split, or lie higher. ", "binding_energy_eV": {"r²SCAN": 538.85, "HSE06": 538.93, "PBEsol": 538.87}, "shifts": [{"from": "the substrate's own line", "eV": {"r²SCAN": 2.03, "HSE06": 2.19, "PBEsol": 2.07}, "initial-state_part_in_r²SCAN_eV": 2.15, "final-state_part_in_r²SCAN_eV": -0.12}, {"from": "free H2O's O bonded to 2 H", "eV": {"r²SCAN": -1.05, "HSE06": -0.97, "PBEsol": -1.03}, "initial-state_part_in_r²SCAN_eV": 1.71, "final-state_part_in_r²SCAN_eV": -2.76}], "in_r²SCAN": {"bader_charge_without_and_with_the_hole_e": [-0.6, -0.33], "species'_gain_of_bader_electrons_with_the_hole": 0.43, "correction_for_the_hole's_images_already_included_eV": 2.03}}, {"line": "Si 2p3/2", "atom": "Si3", "which_is": "surface Si bonded to 3 O, and to O of the species", "atoms_like_it_with_itself": 1, "bond_lengths_ang": {"O": [1.61, 1.61, 1.61], "species O": [1.66]}, "height_over_the_clean_face's_outermost_heavy_atom_ang": -2.3, "binding_energy_eV": {"r²SCAN": 107.61, "HSE06": 107.64, "PBEsol": 107.37}, "shifts": [{"from": "the substrate's own line", "eV": {"r²SCAN": 0.15, "HSE06": 0.18, "PBEsol": 0.15}, "initial-state_part_in_r²SCAN_eV": 0.11, "final-state_part_in_r²SCAN_eV": 0.04}], "in_r²SCAN": {"bader_charge_without_and_with_the_hole_e": [3.22, 3.48], "correction_for_the_hole's_images_already_included_eV": 1.92}}, {"line": "C 1s", "atom": "C4", "which_is": "surface C bonded to 3 H, and to O of the species", "atoms_like_it_with_itself": 1, "bond_lengths_ang": {"H": [1.09, 1.09, 1.09], "species O": [1.41]}, "height_over_the_clean_face's_outermost_heavy_atom_ang": 0.9, "binding_energy_eV": {"r²SCAN": 291.53, "HSE06": 291.55, "PBEsol": 291.43}, "in_r²SCAN": {"bader_charge_without_and_with_the_hole_e": [0.52, -0.57], "correction_for_the_hole's_images_already_included_eV": 2.14}}], "agreement_of_the_functionals": {"shifts_whose_sign_they_agree_on": 5, "shifts_whose_sign_they_disagree_on": 0, "their_mean_span": "0.09 eV, or 7% of the shifts' mean size"}, "clean_face's_top_atoms'_binding_energies_in_r²SCAN_eV": ["C bonded to 3 H and Si, 0.0 Å deep: 289.29", "Si bonded to 3 O and C, 1.7 Å deep: 107.06", "O bonded to 2 Si, 1.7 Å deep: 536.93", "Si bonded to 4 O, 2.8 Å deep: 107.51", "C bonded to 3 H and Si, 0.5 Å deep: 289.20", "Si bonded to 3 O and C, 2.2 Å deep: 107.03", "O bonded to 2 Si, 2.4 Å deep: 536.92", "O bonded to 2 Si, 2.8 Å deep: 536.84"], "structure": {"about": "In Å, with z along the outward normal. The atoms with lines are numbered, and the rest of the species and the slab's nearest atoms follow.", "cell_ang": [[12.857, 0.0, 0.0], [-2.052, 12.692, 0.0], [0.0, 0.0, 21.0]], "atoms": ["O1 0.00 0.00 0.00", "O2 -0.43 -1.08 0.90", "Si3 -0.13 -0.66 -1.52", "C4 -1.52 -0.56 1.63", "H -1.22 0.32 2.20", "H -2.37 -0.34 0.98", "H -1.79 -1.37 2.32", "O 0.45 0.49 -2.48", "O -1.65 -1.04 -1.90", "O 0.77 -1.99 -1.62", "H 2.53 -0.10 0.86", "H -0.91 2.69 0.72", "Si 0.61 -3.56 -2.01", "Si -3.12 -0.36 -1.99", "Si 1.22 1.92 -2.48", "H 0.78 3.05 1.02", "O -2.97 1.19 -1.57", "O 2.42 1.94 -1.41", "H 2.68 -2.49 0.40", "C -0.17 3.49 0.72", "C 3.46 0.46 0.77"]}, "run_times": ["the ground state of a slab in VASP, in PBEsol and then r²SCAN and then HSE06, with its answer to a field (130 atoms): 1,020 s on 16 vCPUs (AMD EPYC).", "a core hole of a slab in VASP, in PBEsol and then r²SCAN and then HSE06, 4 runs (130 atoms): 598 to 938 s each on 16 vCPUs (AMD EPYC, Intel Xeon)."]}